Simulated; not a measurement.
{"formula": "Zr2AlB2", "space_group": "Cmmm", "property": "relaxed structure and formation energy", "method": {"name": "r²SCAN", "program": "dft", "known_error": "On alloys and other crystals with few anions or none in our tests, it missed measured formation enthalpies by 0.05 eV per atom and volumes by 1.5% on average. Its competing phases and elements may have used any of our builds. Put on one zero, their energies agreed within 0.13 meV per atom in nine of ten, but about one magnetic run in fifty ended in another state."}, "notes": ["A learned potential took the relaxation's first steps, and DFT finished it. No distortion of lower symmetry was looked for, except any that an order of spins or orbitals brings, so the crystal may be unstable against one.", "The hull is built from a list of measured and predicted phases of these elements, in the same method. Most of those were relaxed by a learned potential and then loosely by DFT, which in a few left the potential's cell as it was.", "In our tests the cohesive energies of 22 transition metals missed by 0.4 eV per atom on average, and a compound carries its elements' errors in proportion.", "The states at the Fermi level are averaged over about 0.1 eV.", "The formation energy is relative to ω-Zr (lower in r²SCAN than its usual form), fcc Al and α-rhombohedral B.", "Our list of phases has no other structure of this formula, so none was compared."], "values": {"formation_energy_eV_per_atom": -0.775, "energy_above_hull_meV_per_atom": 80, "cohesive_energy_eV_per_atom": 6.25, "band_gap_eV": 0.0, "states_at_fermi_level_per_eV_per_atom": 0.25, "unenhanced_sommerfeld_coefficient_mJ_per_K2_per_mol_of_atoms": 0.59, "density_g_per_cm3": 5.6, "volume_Å3_per_atom": 13.69, "magnetic_order": "none", "dimensions_of_bonding": 3, "is_polar": false, "nearest_neighbours_Å": {"B–B": 1.81, "Zr–B": 2.51, "Al–B": 2.56}, "neighbours": {"Zr": "6 B (2 at 2.51 and 4 at 2.56 Å), 4 Al at 2.93 Å and 7 Zr at 3.08 to 3.59 Å", "Al": "2 B at 2.56 Å (180° apart), 8 Zr at 2.93 Å and 2 Al at 3.19 Å", "B": "2 B at 1.81 Å (123° apart), 6 Zr (2 at 2.51 and 4 at 2.56 Å) and 1 Al at 2.56 Å"}, "lowest_mixture_of_other_formulas": [{"formula": "ZrB2", "space_group": "P6/mmm", "share_of_atoms": 0.6, "formation_energy_eV_per_atom": -1.063, "structure_is_from": "the Materials Project"}, {"formula": "Zr6Al7", "space_group": "R-3m", "share_of_atoms": 0.26, "formation_energy_eV_per_atom": -0.558, "structure_is_by_analogy": true}, {"formula": "Zr4Al3", "space_group": "P6/mmm", "share_of_atoms": 0.14, "formation_energy_eV_per_atom": -0.512, "structure_is_from": "the Materials Project"}], "energy_above_that_mixture_meV_per_atom": 80}, "structure": {"cell": {"a": 3.187, "b": 11.961, "c": 3.593}, "sites": [["Zr", "4i", 0, 0.1399, 0], ["Al", "2c", 0.5, 0, 0.5], ["B", "4j", 0, 0.2861, 0.5]], "relaxed_in": "r²SCAN", "before_relaxation": {"source": "a calculated one from the Open Quantum Materials Database", "space_group": "Cmmm", "cell": {"a": 3.192, "b": 12.02, "c": 3.586}, "sites": [["Zr", "4i", 0, 0.1399, 0], ["Al", "2c", 0.5, 0, 0.5], ["B", "4j", 0, 0.2856, 0.5]]}}, "notes_on_the_results": {"notes": ["No lower state came from starting with parallel spins."]}, "run_times": {"relaxation_and_ground_state": ["The learned potential PET-MAD, first guess at the structure, which DFT may not use (5 atoms): 14 s on 4 vCPUs (AMD EPYC).", "r²SCAN single point, 5 runs (5 atoms): from 7 s (450 k-points, light settings) to 21 s (450 k-points, spin-polarised, light settings) on 4 vCPUs (Intel Xeon), summing to 68 s.", "r²SCAN relaxation (5 atoms, 540 k-points, 6 steps): 17 s on 4 vCPUs (Intel Xeon).", "r²SCAN relaxation (5 atoms, 1,512 k-points, 4 steps): 7 s on 16 vCPUs (Intel Xeon).", "r²SCAN single point with band energies (5 atoms, 672 k-points, bands at 506 k-points): 19 s on 4 vCPUs (Intel Xeon).", "Together these used 9.7 vCPU-minutes."]}}